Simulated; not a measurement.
{"formula": "MnTaSe4", "space_group": "P2/m", "property": "band gap", "method": {"name": "HSE06, without phonons or spin–orbit coupling", "program": "dft", "known_error": "In our tests HSE06 and r²SCAN disagreed on which magnets are half-metals, as on Co₂MnSi and Co₂FeSi, and we have no test of one spin's gap against measurement."}, "notes": ["HSE06 exaggerates a metal's splitting of the spins, and can make a half-metal of one that really has no such gap, or no moments.", "The calculation keeps the crystal's symmetry, so it could miss a gap that needs orbitals or charges to order, or atoms to pair.", "Spin–orbit coupling, which is left out, can open a gap in a partly filled 4d or 5d shell.", "The remaining notes are on the crystal's structure and ground state.", "Without a U, r²SCAN+rVV10 can turn an insulating sulfide or selenide with moments into a metal, as r²SCAN did GaV₄S₈ in our tests, though most such metals had no gap in HSE06 either.", "r²SCAN+rVV10 can give a metal moments that are too large, or that the real one lacks, and can choose the wrong order."], "values": {"band_gap_eV": 0.0, "gap_of_one_spin_eV": 0.34}, "structure": {"cell": {"a": 6.225, "b": 3.577, "c": 6.08, "beta": 89.78}, "sites": [["Mn", "1a", 0, 0, 0], ["Ta", "1e", 0.5, 0.5, 0], ["Se", "2m", 0.3286, 0, 0.2541], ["Se", "2n", 0.1685, 0.5, 0.7562]], "relaxed_in": "r²SCAN+rVV10", "starting_structure": "a calculated one from the Alexandria database"}, "ground_state": {"method": "r²SCAN+rVV10", "program": "dft", "energy_above_hull_meV_per_atom": 26, "band_gap_eV": 0.0, "band_gap_with_spin_orbit_eV": 0.0, "magnetic_order": "ferromagnetic"}, "notes_on_the_results": {"notes": ["It is a half-metal in HSE06: the minority spin has a gap of 0.34 eV, with the Fermi level about 0.2 eV above the gap's lower edge.", "In r²SCAN+rVV10 it isn't a half-metal."]}, "run_times": {"this_property": ["HSE06 single point with band energies, 2 runs (6 atoms, 108 k-points, bands at 15 k-points, spin-polarised): 52 to 54 s each on 16 vCPUs (AMD EPYC).", "PBEsol+U single point, 6 runs (6 atoms, 16 k-points, spin-polarised): 5 to 6 s each on 4 vCPUs (AMD EPYC), summing to 34 s.", "PBEsol+U search for the lowest filling of the orbitals (6 atoms, 16 k-points, spin-polarised, light settings): 18 s on 4 vCPUs (AMD EPYC).", "Together these used 32 vCPU-minutes."]}}